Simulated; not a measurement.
{"material": "amorphous SiO₂/largely crystalline HfO₂ with an oxide layer of 75% Eu and 25% La", "family": "dipole layers between amorphous silica and largely crystalline hafnia", "design": {"dopant": "Eu", "codopant": "La", "share": 25}, "added_cations_1e14_per_cm2": {"Eu": 5.44, "La": 1.81}, "method": "Learned potentials made this structure. NEP89 quenched the two films, and PET-MAD relaxed them, and then, with every mass set to 25 u, melted the middle of the stack at 5000 K, held it at 3200 K for 4.5 ps, cooled it to 1400 K in 9 ps and then to 100 K, and relaxed it. r²SCAN in VASP at 420 eV (PAW, Γ point, dipole correction) then relaxed it for up to 12 steps, towards 0.12 eV/Å. Atoms tagged 0 stayed where the potentials put them, and those tagged 2 moved as one body. A threshold shift is the vacuum step of a blank, which is the same stack with a layer of HfO₂, less this stack's. The learned potential is poor for open 4f shells, so it melted Y in place of Eu, and only the DFT relaxation tells the two apart. There Eu is trivalent, with its 4f electrons held in the core, so their levels are left out of the gap. Our DFT code has no PAW file of Eu, Gd or Yb with 4f in the core, so VASP calculated these cells. The undoped ones are our DFT code's.", "check_against_measurements": "This method missed its check: for six elements, differences between mean shifts were 0.32 V off, where 0.25 was allowed and predicting no change gives 0.44. That supports a large change's direction, and not its size. The other quantities are unchecked. No measured shift was compared for Eu.", "limits": "There is no silicon channel, gate metal or fixed charge, and the layer was put at the interface by hand. The potentials have no explicit long-range electrostatics. PET-MAD's energies favour large dipoles more than r²SCAN's do, so it probably exaggerates differences between layers. The slab's free faces can set its gap. The melt's height is fixed by an assumed volume for each oxide, which the added thickness mostly repeats.", "note": "This is one small glass. Its step scatters from glass to glass by 0.6 to 1.2 V, depending on the layer, so only the mean of many is a prediction. A state's shares are of its weight inside VASP's PAW spheres, and another division would give other shares.", "zero_of_the_shifts": "The blank only adds HfO₂ to HfO₂, which should shift nothing, yet its vacuum step lies 0.26 ± 0.05 V from that of the stack with no layer, for an unknown cause. So the zero of these shifts is unsure by about that much, and those from the blank were mostly more negative than the measured ones.", "threshold_shift_of_all_cells_V": {"mean": -0.453, "standard_error": 0.068, "cells": 128, "mean_from_the_stack_with_no_layer": -0.188}, "r2SCAN": {"vacuum_step_hafnia_less_silica_eV": 0.245, "slab_gap_eV": 3.933, "highest_filled_state_shares": {"O": 0.94, "Si": 0.0, "Hf": 0.05, "Eu": 0.01, "La": 0.0}, "lowest_empty_state_shares": {"O": 0.48, "Si": 0.29, "Hf": 0.01, "Eu": 0.22, "La": 0.01}, "threshold_shift_V": -1.583, "largest_force_left_eV_per_angstrom": 1.059, "dopants": {"Eu": {"effective_coordination_number": 5.47, "oxygen_bond_angstrom": 2.289, "share_of_its_oxygens_on_Si": 0.36, "share_of_its_oxygens_on_Hf": 0.68}, "La": {"effective_coordination_number": 4.5, "oxygen_bond_angstrom": 2.349, "share_of_its_oxygens_on_Si": 0.3, "share_of_its_oxygens_on_Hf": 0.8}}, "Si_O_Si_bridges": 40, "oxygens_on_one_Si": 16, "O_O_bonds": 0}, "structure_from_the_learned_potentials": {"cell_angstrom": [10.5, 10.5, 30.0], "elements": "O Si O O O O Si O O O Si O O O Si O O Si O Si O Si O O O Si O Si Si O Si Si O O O O Si O O O O O Si O O O O O Si Si Si Si O O O O O O O O Si O O Si Si Si O O Si O Si O Hf O O O Hf Hf Hf O O O Hf Hf O O O Hf Hf O O Hf O O O O Hf O O Hf Hf Hf O O O O O O Hf O Hf O O O O O Hf O Hf Hf O Hf O Hf O O O O O O Hf O Hf O O O O O Hf Hf O O O O O O Eu O La O Eu La Eu O Eu Eu O O O O O O O Eu", "tags": "10101111011001011011101010001011110111000010000100101010010000010110110022222221112212211212111112211222112221112121212121212121221122121211121111111111111111111111", "positions_angstrom": [[4.727, 7.349, 14.525], [9.276, 6.598, 9.031], [2.901, 0.736, 11.512], [2.996, 5.014, 5.314], [4.262, 5.754, 17.047], [9.677, 0.988, 15.155], [8.111, 7.204, 17.183], [1.192, 1.0, 13.484], [1.563, 6.036, 7.045], [8.565, 6.202, 10.397], [1.897, 1.765, 12.284], [9.256, 2.443, 7.599], [2.486, 1.594, 9.039], [1.614, 0.012, 15.912], [8.118, 1.306, 7.488], [6.878, 9.163, 13.638], [4.652, 8.803, 12.272], [5.619, 5.34, 8.585], [4.99, 1.296, 10.196], [3.492, 0.678, 10.017], [8.063, 2.526, 16.304], [3.418, 9.474, 7.568], [7.249, 2.209, 11.257], [8.483, 7.932, 8.513], [7.392, 4.757, 12.176], [4.455, 5.193, 6.017], [5.246, 6.572, 5.655], [1.819, 4.564, 6.382], [6.29, 8.921, 12.162], [4.248, 5.209, 7.675], [7.075, 3.161, 12.575], [1.16, 3.73, 10.41], [7.032, 6.537, 16.138], [8.244, 8.679, 16.432], [0.328, 7.123, 8.978], [6.724, 7.392, 11.708], [0.536, 0.198, 14.718], [2.663, 4.41, 10.344], [0.644, 3.569, 8.886], [4.739, 2.2, 7.731], [10.146, 8.079, 6.604], [4.772, 8.794, 6.992], [7.151, 5.958, 11.148], [6.522, 4.073, 8.066], [7.016, 1.912, 6.454], [3.622, 9.763, 9.171], [6.17, 6.789, 8.113], [6.733, 10.052, 11.048], [5.922, 2.996, 6.975], [5.887, 7.631, 6.74], [6.594, 1.047, 10.353], [8.675, 8.676, 7.087], [2.525, 3.152, 12.887], [8.685, 10.321, 7.136], [0.879, 2.298, 11.137], [0.257, 4.085, 6.279], [2.465, 3.141, 6.903], [0.612, 6.762, 13.161], [2.119, 8.528, 7.421], [7.323, 1.287, 8.902], [10.026, 3.853, 7.732], [3.101, 0.407, 6.835], [5.366, 3.873, 5.715], [3.851, 7.748, 13.241], [0.922, 7.451, 7.484], [9.009, 2.56, 15.026], [9.474, 6.38, 17.28], [9.201, 5.213, 8.132], [1.018, 8.332, 13.195], [5.801, 5.383, 10.229], [3.167, 1.871, 7.583], [7.318, 8.254, 6.25], [9.688, 2.442, 23.156], [8.333, 9.446, 24.617], [3.082, 5.941, 24.626], [8.332, 5.941, 24.618], [9.7, 5.94, 23.149], [7.031, 4.189, 24.256], [9.7, 9.443, 23.148], [1.604, 5.905, 20.537], [9.482, 7.858, 19.267], [4.123, 5.939, 20.972], [1.786, 7.691, 24.256], [7.037, 7.692, 24.248], [9.423, 5.952, 21.001], [8.274, 0.706, 22.666], [5.883, 2.444, 24.684], [6.345, 8.212, 15.355], [2.793, 7.67, 20.493], [3.024, 4.184, 22.675], [9.286, 0.472, 18.853], [1.778, 0.694, 24.264], [6.966, 9.363, 20.58], [6.861, 2.409, 20.898], [1.698, 2.554, 20.475], [6.634, 0.863, 18.884], [2.694, 1.112, 17.224], [0.63, 2.442, 24.686], [5.553, 4.189, 22.872], [3.005, 4.169, 16.907], [8.019, 0.684, 20.57], [4.448, 5.942, 23.154], [0.304, 4.189, 22.873], [5.892, 5.947, 24.676], [10.178, 3.612, 14.958], [3.994, 2.414, 16.561], [3.037, 7.694, 22.672], [5.552, 0.696, 22.872], [4.436, 2.443, 23.163], [9.376, 2.343, 20.959], [0.197, 9.447, 19.497], [6.905, 5.918, 20.685], [5.894, 9.44, 24.678], [4.185, 2.373, 21.054], [5.563, 7.693, 22.86], [7.093, 7.445, 18.534], [7.031, 0.694, 24.255], [9.544, 4.274, 19.093], [4.448, 9.443, 23.156], [8.004, 7.587, 20.59], [3.074, 2.445, 24.644], [0.061, 6.062, 19.004], [8.275, 4.183, 22.667], [2.783, 4.269, 20.623], [0.641, 5.945, 24.68], [3.931, 3.94, 18.984], [3.082, 9.445, 24.628], [9.461, 9.616, 21.096], [0.304, 0.696, 22.873], [3.023, 0.705, 22.677], [5.46, 2.46, 19.436], [1.636, 9.426, 20.905], [1.779, 4.189, 24.262], [8.324, 2.444, 24.635], [5.579, 9.442, 16.697], [0.315, 7.692, 22.863], [4.002, 0.805, 18.882], [8.288, 7.694, 22.662], [2.78, 0.681, 20.58], [8.065, 4.195, 20.52], [4.042, 7.711, 18.891], [0.64, 9.439, 24.679], [6.658, 3.985, 18.949], [1.431, 7.92, 18.794], [4.134, 9.502, 20.952], [1.214, 8.66, 11.635], [0.072, 2.373, 19.018], [1.646, 5.373, 17.916], [2.715, 7.265, 16.724], [0.084, 9.242, 14.147], [0.955, 4.685, 13.782], [7.747, 0.414, 16.887], [5.412, 9.416, 19.046], [1.482, 0.46, 18.861], [5.421, 5.83, 18.941], [4.129, 4.338, 11.991], [8.15, 2.638, 13.638], [0.397, 4.837, 11.328], [2.515, 8.392, 13.926], [2.38, 5.152, 15.276], [3.434, 6.438, 12.321], [5.546, 3.172, 12.998], [1.54, 2.669, 17.359], [1.572, 6.642, 11.024]]}, "structure_after_r2SCAN": {"cell_angstrom": [10.5, 10.5, 30.0], "elements": "O Si O O O O Si O O O Si O O O Si O O Si O Si O Si O O O Si O Si Si O Si Si O O O O Si O O O O O Si O O O O O Si Si Si Si O O O O O O O O Si O O Si Si Si O O Si O Si O Hf O O O Hf Hf Hf O O O Hf Hf O O O Hf Hf O O Hf O O O O Hf O O Hf Hf Hf O O O O O O Hf O Hf O O O O O Hf O Hf Hf O Hf O Hf O O O O O O Hf O Hf O O O O O Hf Hf O O O O O O Eu O La O Eu La Eu O Eu Eu O O O O O O O Eu", "tags": "10101111011001011011101010001011110111000010000100101010010000010110110022222221112212211212111112211222112221112121212121212121221122121211121111111111111111111111", "positions_angstrom": [[4.654, 7.468, 14.468], [9.276, 6.598, 9.031], [2.784, 0.592, 11.48], [2.996, 5.014, 5.314], [4.175, 5.798, 16.888], [9.562, 0.996, 15.163], [7.987, 7.249, 17.135], [0.895, 0.78, 13.34], [1.563, 6.036, 7.045], [8.539, 6.244, 10.395], [1.708, 1.563, 12.224], [9.256, 2.443, 7.599], [2.486, 1.594, 9.039], [1.548, 0.114, 15.881], [8.118, 1.306, 7.488], [6.911, 9.152, 13.606], [4.638, 8.991, 12.268], [5.619, 5.34, 8.585], [4.966, 1.272, 10.223], [3.475, 0.667, 10.027], [7.716, 2.48, 16.066], [3.418, 9.474, 7.568], [7.199, 2.246, 11.24], [8.483, 7.932, 8.513], [7.342, 4.802, 12.153], [4.455, 5.193, 6.017], [5.246, 6.572, 5.655], [1.819, 4.564, 6.382], [6.281, 8.975, 12.131], [4.248, 5.209, 7.675], [7.085, 3.209, 12.547], [1.16, 3.658, 10.441], [6.843, 6.591, 16.162], [8.143, 8.703, 16.354], [0.328, 7.123, 8.978], [6.648, 7.437, 11.657], [0.4, 0.149, 14.74], [2.669, 4.285, 10.581], [0.644, 3.569, 8.886], [4.739, 2.2, 7.731], [10.146, 8.079, 6.604], [4.772, 8.794, 6.992], [7.093, 5.997, 11.114], [6.522, 4.073, 8.066], [7.016, 1.912, 6.454], [3.622, 9.763, 9.171], [6.17, 6.789, 8.113], [6.768, 10.078, 11.021], [5.922, 2.996, 6.975], [5.887, 7.631, 6.74], [6.579, 1.066, 10.347], [8.675, 8.676, 7.087], [2.333, 2.845, 12.971], [8.685, 10.321, 7.136], [0.763, 2.198, 11.066], [0.257, 4.085, 6.279], [2.465, 3.141, 6.903], [0.648, 6.68, 13.304], [2.119, 8.528, 7.421], [7.323, 1.287, 8.902], [10.026, 3.853, 7.732], [3.101, 0.407, 6.835], [5.366, 3.873, 5.715], [3.798, 7.917, 13.182], [0.922, 7.451, 7.484], [8.895, 2.568, 15.012], [9.326, 6.404, 17.227], [9.201, 5.213, 8.132], [0.886, 8.294, 13.281], [5.805, 5.417, 10.196], [3.167, 1.871, 7.583], [7.318, 8.254, 6.25], [9.641, 2.46, 23.096], [8.286, 9.464, 24.556], [3.036, 5.96, 24.566], [8.286, 5.959, 24.558], [9.654, 5.959, 23.089], [6.985, 4.207, 24.195], [9.654, 9.461, 23.087], [1.622, 5.832, 20.258], [9.502, 7.867, 19.233], [4.077, 5.963, 20.922], [1.739, 7.71, 24.196], [6.991, 7.71, 24.187], [9.412, 5.983, 20.958], [8.228, 0.724, 22.606], [5.836, 2.462, 24.624], [6.277, 8.283, 15.303], [2.748, 7.655, 20.451], [2.978, 4.202, 22.615], [9.257, 0.46, 18.806], [1.732, 0.712, 24.203], [6.98, 9.389, 20.58], [6.843, 2.444, 20.881], [1.707, 2.552, 20.426], [6.629, 0.913, 18.882], [2.702, 1.192, 17.171], [0.584, 2.46, 24.625], [5.507, 4.208, 22.811], [2.988, 4.219, 16.679], [7.996, 0.713, 20.549], [4.402, 5.96, 23.093], [0.258, 4.208, 22.813], [5.846, 5.965, 24.616], [10.064, 3.606, 15.235], [3.936, 2.461, 16.37], [2.99, 7.712, 22.612], [5.506, 0.714, 22.811], [4.39, 2.461, 23.102], [9.343, 2.375, 20.91], [0.178, 9.476, 19.467], [6.912, 5.949, 20.603], [5.847, 9.459, 24.617], [4.165, 2.418, 21.006], [5.517, 7.712, 22.799], [7.069, 7.558, 18.522], [6.985, 0.713, 24.195], [9.547, 4.346, 19.045], [4.401, 9.462, 23.095], [8.015, 7.604, 20.551], [3.028, 2.463, 24.584], [0.036, 6.104, 18.838], [8.229, 4.201, 22.607], [2.827, 4.228, 20.57], [0.595, 5.964, 24.62], [3.917, 3.95, 18.872], [3.035, 9.463, 24.567], [9.452, 9.646, 21.042], [0.258, 0.714, 22.812], [2.977, 0.724, 22.617], [5.461, 2.494, 19.43], [1.615, 9.428, 20.847], [1.733, 4.207, 24.202], [8.278, 2.462, 24.575], [5.484, 9.506, 16.609], [0.268, 7.711, 22.803], [3.989, 0.901, 18.824], [8.241, 7.712, 22.602], [2.757, 0.689, 20.527], [8.066, 4.234, 20.483], [3.962, 7.719, 18.836], [0.594, 9.457, 24.619], [6.689, 3.974, 18.906], [1.408, 7.96, 18.73], [4.089, 9.513, 20.898], [0.897, 8.622, 11.708], [0.049, 2.388, 18.952], [1.529, 5.548, 17.473], [2.704, 7.435, 16.748], [-0.032, 9.125, 14.324], [0.757, 4.48, 13.726], [7.679, 0.44, 16.889], [5.402, 9.438, 19.032], [1.493, 0.45, 18.798], [5.404, 5.826, 18.812], [3.91, 4.329, 12.629], [8.331, 2.786, 13.491], [0.322, 4.76, 11.325], [2.441, 8.537, 13.861], [2.586, 4.864, 14.818], [3.442, 6.636, 12.238], [5.617, 3.158, 13.142], [1.596, 2.764, 17.345], [1.509, 6.63, 11.067]]}, "run_times": ["melt and quench of 2 cells with the learned potential PET-MAD, 64 runs (164 atoms): 1,841 to 7,386 s each on 4 vCPUs (AMD EPYC, Intel Xeon).", "r²SCAN relaxation in VASP, 128 runs (164 atoms): 1,684 to 7,032 s each on 16 vCPUs (AMD EPYC, Intel Xeon).", "HSE06 single point in VASP, 4 runs (164 atoms): 1,469 to 5,395 s each on 16 vCPUs (AMD EPYC, Intel Xeon)."]}